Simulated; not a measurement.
{"formula": "ZrNb2Ru5B2", "space_group": "Cmmm", "property": "electric field gradients and quadrupole couplings", "method": {"name": "r²SCAN", "program": "dft", "known_error": "In our tests on 74 crystals, 83 quadrupole couplings of various elements lay typically 10% from the measured ones, and within 25% four times in five, though small ones can be far off."}, "notes": ["The gradients are for atoms at rest. Vzz is the tensor's principal value of largest size. A coupling is the size of eQVzz/h, for the isotope's tabulated quadrupole moment Q (Stone, IAEA, INDC(NDS)-0833, 2021). A site's number counts its element's sites in the structure's order."], "caution": "Some of these results are doubtful; see the notes after them.", "values": {"sites": {"Zr": {"Vzz_1e21_V_per_m2": 2.88, "asymmetry": 0.96, "isotope": "91Zr", "quadrupole_coupling_size_MHz": 12.3, "highest_NQR_line_MHz": 3.26}, "Nb1": {"Vzz_1e21_V_per_m2": -1.83, "asymmetry": 0.44, "isotope": "93Nb", "quadrupole_coupling_size_MHz": 14.2, "highest_NQR_line_MHz": 2.32}, "Nb2": {"Vzz_1e21_V_per_m2": -2.23, "asymmetry": 0.64, "isotope": "93Nb", "quadrupole_coupling_size_MHz": 17.2, "highest_NQR_line_MHz": 2.77}, "Ru1": {"Vzz_1e21_V_per_m2": 9.2, "asymmetry": 0.6, "isotope": "101Ru", "quadrupole_coupling_size_MHz": 102, "highest_NQR_line_MHz": 28.9}, "Ru2": {"Vzz_1e21_V_per_m2": -6.63, "asymmetry": 0.97, "isotope": "101Ru", "quadrupole_coupling_size_MHz": 73.7, "highest_NQR_line_MHz": 19.6}, "Ru3": {"Vzz_1e21_V_per_m2": 2.82, "asymmetry": 0.67, "isotope": "101Ru", "quadrupole_coupling_size_MHz": 31.4, "highest_NQR_line_MHz": 8.77}, "Ru4": {"Vzz_1e21_V_per_m2": -4.15, "asymmetry": 0.66, "isotope": "101Ru", "quadrupole_coupling_size_MHz": 46.2, "highest_NQR_line_MHz": 12.9}, "B1": {"Vzz_1e21_V_per_m2": 0.07, "asymmetry": 0.34, "Vzz_axis": "along a", "isotope": "11B", "quadrupole_coupling_size_MHz": 0.072, "highest_NQR_line_MHz": 0.037}, "B2": {"Vzz_1e21_V_per_m2": -0.09, "asymmetry": 0.5, "Vzz_axis": "along c", "isotope": "11B", "quadrupole_coupling_size_MHz": 0.085, "highest_NQR_line_MHz": 0.044}}}, "structure": {"cell": {"a": 13.305, "b": 13.334, "c": 3.054}, "sites": [["Zr", "4i", 0, 0.1757, 0], ["Nb", "4e", 0.25, 0.25, 0], ["Nb", "4g", 0.3244, 0, 0], ["Ru", "2c", 0.5, 0, 0.5], ["Ru", "2d", 0, 0, 0.5], ["Ru", "8q", 0.1065, 0.3264, 0.5], ["Ru", "8q", 0.1791, 0.1042, 0.5], ["B", "4g", 0.1218, 0, 0], ["B", "4i", 0, 0.3789, 0]], "relaxed_in": "r²SCAN", "starting_structure": "a guess, made by putting other elements into another crystal's structure, and relaxing or resizing it with learned potentials"}, "ground_state": {"method": "r²SCAN", "program": "dft", "energy_above_hull_meV_per_atom": 0, "magnetic_order": "none"}, "notes_on_the_results": {"notes": ["By Löwdin's projections, B1's p orbital along the axis of Vzz holds 0.89 electrons, and the two across it 0.87 each on average; B2's p orbital along the axis of Vzz holds 0.84 electrons, and the two across it 0.89 each on average. These counts move charge from anions to cations, so they compare only between sites with like neighbours, and to about 0.03 electron. In our tests an imbalance of under 0.2 electron followed the gradient poorly.", "At Zr, Nb1, Nb2, Ru1, Ru2, Ru3 and Ru4, a coarser mesh of k-points may change the gradient by up to a quarter, or by 0.04 × 10²¹ V/m² where it is small.", "Where the asymmetry is near 1, Vzz's sign and axis say little."]}, "run_times": {"this_property": ["r²SCAN single point with electric field gradients, 2 runs (20 atoms): 10 s (324 k-points) and 27 s (704 k-points) on 16 vCPUs (AMD EPYC).", "r²SCAN single point (20 atoms, 324 k-points): 25 s on 16 vCPUs (AMD EPYC).", "Together these used 17 vCPU-minutes."]}}